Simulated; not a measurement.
{"formula": "HgCd2SeS2", "space_group": "Cmc2_1", "property": "point defect", "of": {"defect": "S vacancy"}, "method": {"name": "HSE06 supercell at one k-point, with the atoms held where r²SCAN+rVV10 left them after a search in PBEsol, and corrected for its size", "program": "VASP 6.6.1, with our DFT code for the band gap and the permittivities, and pydefect 0.10.1 for the correction", "known_error": "Seven anion vacancies' levels were 0.5 eV from measured ones on average."}, "notes": ["Charges from +2 to 0 were calculated, in a supercell of 48 atoms whose images lie 10.0 Å apart. There, at one mean-value k-point, away from Γ, VASP relaxed eight defect structures with PBEsol, and then, with r²SCAN+rVV10, the best at each charge that the defect held. A relaxation stops, often at its first step in the second functional, once it is predicted to gain under 4 meV more in the first or 8 meV in the second, and that gain is counted. One that runs out of steps may have up to 50 meV left. The size correction (after Kumagai and Oba) uses a static permittivity of 11.2 to 13.3 by axis.", "Only the nearest neighbours are listed, so longer bonds may be left out.", "The remaining notes are on the crystal's structure and ground state.", "Without spin–orbit coupling, a narrow gap in r²SCAN+rVV10 of a compound of Sb, Te, Hg or Tl can be too wide as well as too narrow."], "caution": "Some of these results are doubtful; see the notes after them.", "values": {"host_band_gap_eV": 1.39, "stable_charges": [2, 0], "further_charges_may_be_stable": true, "transition_levels": [{"charges": "+2/0", "above_valence_band_eV": 0.93, "below_conduction_band_eV": 0.46}]}, "structure": {"cell": {"a": 12.623, "b": 7.278, "c": 6.87}, "sites": [["Hg", "4a", 0, 0.1774, 0], ["Cd", "8b", 0.1722, 0.3383, 0.4831], ["Se", "4a", 0, 0.1718, 0.6115], ["S", "8b", 0.1696, 0.3363, 0.114]], "relaxed_in": "r²SCAN+rVV10", "starting_structure": "a calculated one from the Alexandria database"}, "ground_state": {"method": "r²SCAN+rVV10", "program": "our DFT code", "energy_above_hull_meV_per_atom": 29, "magnetic_order": "none"}, "notes_on_the_results": {"notes": ["VASP then ran HSE06 on two of the defect's structures and on the perfect cell, with the atoms held. Those are the states that were stable in r²SCAN or might become so, and the hybrid hasn't tested any other charge. The valence-band top is the perfect cell's highest level, moved by r²SCAN's step from its k-point to the true top, and the gap of 1.4 eV is HSE06's by our DFT code. These values leave out spin–orbit coupling, which narrows the ground state's gap by 0.03 eV.", "As the Fermi level rises through the gap, the defect's charge goes from +2 to 0. (+2/0) lies 0.93 eV above the valence-band top and 0.46 eV below the conduction-band bottom. It takes more than one electron at once (negative U), and there the charge +1 lies 0.42 eV higher by a hydrogen-like estimate. No negative state was found to be stable in the gap.", "Counting from the valence-band top, the study from r²SCAN+rVV10's energies, in the same gap, has (+2/0) at 0.63 eV.", "At a charge of +2, its 3 nearest Cd (at first 2.53 Å away) move about 0.6 Å outwards, and its nearest Hg (at first 2.56 Å away) moves about 0.65 Å outwards. At a charge of 0, one Hg atom nearby moves 1.2 Å towards the site, and then has 2 Cd at 2.91 to 2.99 Å, 2 Se at 2.96 to 3.02 Å and 1 S at 3.06 Å.", "No run was made at a negative charge, since the search stops where PBEsol shows no level of the defect's own for more electrons, so such a state isn't ruled out."]}, "run_times": {"this_property": ["Our DFT code, r²SCAN single point, 2 runs (12 atoms): 14 s (36 k-points) and 27 s (120 k-points) on 4 vCPUs (AMD EPYC).", "Our DFT code, r²SCAN single point with band energies (12 atoms, 72 k-points, bands at 84 k-points): 18 s on 16 vCPUs (AMD EPYC).", "Our DFT code, r²SCAN single point with band energies (12 atoms, 72 k-points, bands at 4 k-points): 24 s on 4 vCPUs (AMD EPYC).", "Our DFT code, HSE06 single point (12 atoms, 60 k-points): 1.8 min on 16 vCPUs (AMD EPYC).", "Our DFT code, r²SCAN single point with band energies (12 atoms, 64 k-points, bands at 4 k-points): 17 s on 4 vCPUs (AMD EPYC).", "Our DFT code, r²SCAN DFPT Γ-point phonons, permittivity and Born charges with their ground state (12 atoms, 72 k-points, further k-points of its own for the field's response): 1.8 min on 16 vCPUs (AMD EPYC).", "pydefect, finite-size charge corrections, 7 runs: 2 to 3 s each on 4 vCPUs, summing to 15 s.", "Its runs, timed or not, include those on the perfect crystal, and the semilocal search for the defect's structures."]}}